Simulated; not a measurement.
{"formula": "Ba2EuReO6", "space_group": "Fm-3m", "property": "band gap", "method": {"name": "HSE06, without phonons or spin–orbit coupling", "program": "dft", "known_error": "In our one test on a magnet of a 4d or 5d metal HSE06's gap was about 2 eV wider than the measured one, and in 44 magnetic insulators of 3d metals it missed by 0.7 eV on average."}, "notes": ["The least direct gap is taken within one spin.", "HSE06's band edges were sought on its k-mesh, at points where the ground state's bands lie at or near their edges, and where its own levels pointed to a narrower gap. So a place that symmetry doesn't fix is usually taken from those bands, and is only rough.", "HSE06 with spin–orbit coupling isn't set up here for magnets.", "Spin–orbit coupling, which is left out, splits a partly filled f shell, and may change this gap markedly.", "Coordinates of k are in the reciprocal axes of the conventional cell.", "The remaining notes are on the crystal's structure and ground state.", "r²SCAN puts Eu's filled 4f levels too high, which narrows the gap of a compound of divalent Eu or closes it, and its volume can be 5% too small. It also binds trivalent Eu too weakly, by about 0.6 eV for each Eu atom beyond its usual error, in our test against measurement.", "Without a U, r²SCAN can turn an insulating oxide or halide with moments into a metal.", "The magnetic orders were compared without spin–orbit coupling, which is strong on Re, and can change which is lowest.", "r²SCAN can give a metal moments that are too large, or that the real one lacks, and can choose the wrong order."], "caution": "Some of these results are doubtful; see the notes after them.", "structure": {"cell": {"a": 8.503}, "sites": [["Ba", "8c", 0.25, 0.25, 0.25], ["Eu", "4a", 0, 0, 0], ["Re", "4b", 0.5, 0.5, 0.5], ["O", "24e", 0.2724, 0, 0]], "relaxed_in": "r²SCAN", "starting_structure": "a calculated one from the Materials Project"}, "values": {"band_gap_eV": 0.23, "gap_type": "indirect", "valence_top_at": "near k = (1, 0.11, 0.03)", "conduction_bottom_at": "Γ", "least_direct_gap_eV": 0.44, "least_direct_gap_at": "near k = (1, 0.11, 0.11)", "band_gap_with_spin_orbit_eV": null}, "ground_state": {"method": "r²SCAN", "program": "dft", "energy_above_hull_meV_per_atom": 0, "band_gap_eV": 0.0, "band_gap_with_spin_orbit_eV": 0.0, "magnetic_order": "ferromagnetic"}, "notes_on_the_results": {"notes": ["Both edges belong to the majority spin.", "HSE06's state is the lower of two that were found with the d or f orbitals filled differently, by 58 meV per atom.", "HSE06 can hold up moments and open a false gap in a compound of a 4d or 5d metal that is really a metal, as many ruthenates and molybdates are.", "The remaining notes are on the crystal's structure and ground state.", "Its Eu has a moment of about 6 μB, which marks it as trivalent, or nearly so. The real trivalent ion has no moment in its ground state, since its orbital moment, which is left out here, cancels its spin. r²SCAN also puts its one empty majority-spin 4f level at or just above the Fermi level, which closes any real gap or makes it far too narrow.", "The Re ions lie on a symmetry axis and, by a rough count from the net moment, may have their d level partly filled. Uniform strains that split it led to no clearly lower state, but no run started from a Jahn–Teller distortion that alternates from ion to ion. So r²SCAN could have missed a gap that needs such a distortion, or an order of the orbitals or charges."]}, "run_times": {"this_property": ["HSE06 single point with band energies, 4 runs (10 atoms, 5×5×5 k-mesh, spin-polarised): from 2.8 min (bands at 6 k-points) to 16 min (bands at 15 k-points) on 16 vCPUs (AMD EPYC), summing to 43 min.", "PBEsol+U single point, 3 runs (10 atoms, 16 k-points, spin-polarised): 5 to 26 s each on 4 vCPUs (AMD EPYC), summing to 51 s.", "PBEsol+U search for the lowest filling of the orbitals (10 atoms, 16 k-points, spin-polarised, light settings): 2.6 min on 4 vCPUs (AMD EPYC).", "PBEsol+U single point (10 atoms, 16 k-points, spin-polarised): 9 s on 4 vCPUs (AMD EPYC).", "Together these used 12 vCPU-hours."]}}